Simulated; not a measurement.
{"formula": "HfZrSe6", "space_group": "Pm", "property": "relaxed structure and formation energy", "method": {"name": "r²SCAN+rVV10", "program": "dft", "known_error": "On layered crystals in our tests, it missed measured formation enthalpies by 0.08 eV per atom and volumes by 1.9% on average. Its competing phases and elements may have used one too. Put on one zero, their energies agreed within 0.13 meV per atom in nine of ten, but about one magnetic run in fifty ended in another state."}, "notes": ["A learned potential took the relaxation's first steps, and DFT finished it. No distortion of lower symmetry was looked for, except any that an order of spins or orbitals brings, so the crystal may be unstable against one.", "The values with spin–orbit coupling rest on a further run, with no atom moved. All the others leave it out.", "The hull is built from a list of measured and predicted phases of these elements, in the same method. Most of those were relaxed by a learned potential and then loosely by DFT, which in a few left the potential's cell as it was.", "In our tests the cohesive energies of 22 transition metals missed by 0.4 eV per atom on average, and a compound carries its elements' errors in proportion.", "A label such as Se1 counts that element's sites, in the structure's order.", "The formation energy is relative to hcp Hf, ω-Zr (lower in r²SCAN+rVV10 than its usual form) and trigonal Se.", "Our list of phases has no other structure of this formula, so none was compared."], "caution": "Some of these results are doubtful; see the notes after them.", "structure": {"cell": {"a": 5.421, "b": 3.744, "c": 9.48, "beta": 97.62}, "sites": [["Hf", "1a", 0, 0, 0], ["Zr", "1b", 0.4282, 0.5, 0.687], ["Se", "1a", 0.1682, 0, 0.5161], ["Se", "1a", 0.4775, 0, 0.8987], ["Se", "1a", 0.6003, 0, 0.5107], ["Se", "1b", 0.26, 0.5, 0.1687], ["Se", "1b", 0.8263, 0.5, 0.174], ["Se", "1b", 0.9518, 0.5, 0.7913]], "relaxed_in": "r²SCAN+rVV10", "before_relaxation": {"source": "a calculated one from the Open Quantum Materials Database", "space_group": "Pm", "cell": {"a": 5.446, "b": 3.761, "c": 9.709, "beta": 97.26}, "sites": [["Hf", "1a", 0, 0, 0], ["Zr", "1b", 0.4307, 0.5, 0.6915], ["Se", "1a", 0.1706, 0, 0.5238], ["Se", "1a", 0.4783, 0, 0.901], ["Se", "1a", 0.6066, 0, 0.5186], ["Se", "1b", 0.2598, 0.5, 0.1648], ["Se", "1b", 0.8226, 0.5, 0.17], ["Se", "1b", 0.9534, 0.5, 0.7947]]}}, "values": {"formation_energy_eV_per_atom": -1.208, "energy_above_hull_meV_per_atom": 0, "cohesive_energy_eV_per_atom": 4.82, "band_gap_eV": 0.56, "gap_is_direct": false, "least_direct_gap_eV": 0.84, "density_g_per_cm3": 6.47, "volume_Å3_per_atom": 23.84, "magnetic_order": "none", "formation_energy_with_spin_orbit_eV_per_atom": -1.205, "band_gap_with_spin_orbit_eV": 0.48, "least_direct_gap_with_spin_orbit_eV": 0.8, "dimensions_of_bonding": 2, "is_polar": true, "nearest_neighbours_Å": {"Se–Se": 2.35, "Hf–Se": 2.71, "Zr–Se": 2.73}, "neighbours": {"Hf": "8 Se at 2.71 to 2.88 Å", "Zr": "8 Se at 2.73 to 2.89 Å", "Se1 and Se3": "1 Se at 2.35 Å and 2 Zr at 2.74 to 2.75 Å", "Se2": "2 Zr at 2.73 Å and 2 Hf at 2.87 and 2.88 Å", "Se4 and Se5": "1 Se at 2.36 Å and 2 Hf at 2.73 to 2.74 Å", "Se6": "2 Hf at 2.71 Å and 2 Zr at 2.88 and 2.89 Å"}, "shortest_distances_of_other_pairs_Å": {"Hf–Hf": 3.74, "Zr–Zr": 3.74}, "lowest_mixture_of_other_formulas": [{"formula": "HfSe3", "space_group": "P2_1/m", "share_of_atoms": 0.5, "formation_energy_eV_per_atom": -1.173, "structure_is_from": "the Materials Project"}, {"formula": "ZrSe3", "space_group": "P2_1/m", "share_of_atoms": 0.5, "formation_energy_eV_per_atom": -1.243, "structure_is_from": "the Materials Project"}], "energy_above_that_mixture_meV_per_atom": 0}, "notes_on_the_results": {"notes": ["With a gap as narrow as this crystal's, r²SCAN+rVV10 can put the wrong valley lowest, as it does in Ge.", "The strongest bonds, judged by their lengths, form layers, and the shortest contact between those is Se–Se at 3.88 Å.", "No moments survive from a start with parallel spins.", "The band gap is indirect, from a point near k = (0.11, 0, 0.02) to the zone-boundary point k = (0.5, 0, 0). The least direct gap lies at the zone-boundary point k = (0.5, 0, 0). Here k is in the reciprocal axes of the conventional cell.", "At its size, the gap in r²SCAN+rVV10 is typically 20 to 40% too narrow, by our tests, and can be under half the real one."]}, "run_times": {"relaxation_and_ground_state": ["The learned potential PET-MAD, first guess at the structure, which DFT may not use (8 atoms): 17 s on 4 vCPUs (AMD EPYC).", "r²SCAN+rVV10 single point, 3 runs (8 atoms): from 15 s (72 k-points) to 34 s (256 k-points) on 4 vCPUs (AMD EPYC), summing to 72 s.", "r²SCAN+rVV10 relaxation, 2 runs (8 atoms): 16 s (210 k-points, 4 steps) and 17 s (96 k-points, 8 steps) on 16 vCPUs (AMD EPYC).", "r²SCAN+rVV10 single point with band energies (8 atoms, 126 k-points, bands at 191 k-points): 15 s on 16 vCPUs (AMD EPYC).", "r²SCAN+rVV10 single point with band energies, 2 runs (8 atoms, 126 k-points): 21 s (bands at 24 k-points) and 24 s (bands at 19 k-points) on 4 vCPUs (AMD EPYC).", "r²SCAN+rVV10+SOC single point with band energies (8 atoms, 72 k-points, bands at 14 k-points): 18 s on 16 vCPUs (AMD EPYC).", "Together these used 27 vCPU-minutes."]}}